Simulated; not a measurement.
{"formula": "MoRh6Sn", "space_group": "P4/mmm", "property": "relaxed structure and formation energy", "method": {"name": "r²SCAN", "program": "dft", "known_error": "On alloys and other crystals with few anions or none in our tests, it missed measured formation enthalpies by 0.05 eV per atom and volumes by 1.5% on average. Its competing phases and elements may have used any of our builds. Put on one zero, their energies agreed within 0.13 meV per atom in nine of ten, but about one magnetic run in fifty ended in another state."}, "notes": ["A learned potential took the relaxation's first steps, and DFT finished it. No distortion of lower symmetry was looked for, except any that an order of spins or orbitals brings, so the crystal may be unstable against one.", "The values with spin–orbit coupling rest on a further run, with no atom moved. All the others leave it out.", "The hull is built from a list of measured and predicted phases of these elements, in the same method. Most of those were relaxed by a learned potential and then loosely by DFT, which in a few left the potential's cell as it was.", "In our tests the cohesive energies of 22 transition metals missed by 0.4 eV per atom on average, and a compound carries its elements' errors in proportion.", "The states at the Fermi level are averaged over about 0.1 eV.", "A label such as Rh1 counts that element's sites, in the structure's order.", "The formation energy is relative to bcc Mo, fcc Rh and grey Sn.", "Our list of phases has no other structure of this formula, so none was compared.", "r²SCAN puts grey tin, the reference for Sn, about 0.1 eV per atom too far below white tin, the metal (against the real difference in Mehl et al., arXiv:2010.07168). So a metal's formation energy can be about 0.1 eV too high for each Sn atom, as our fit to measured intermetallics also finds, with a wide scatter. That changes its energy above the hull only where elemental Sn is a competing phase."], "values": {"formation_energy_eV_per_atom": -0.304, "energy_above_hull_meV_per_atom": 0, "cohesive_energy_eV_per_atom": 5.5, "band_gap_eV": 0.0, "states_at_fermi_level_per_eV_per_atom": 0.54, "unenhanced_sommerfeld_coefficient_mJ_per_K2_per_mol_of_atoms": 1.28, "density_g_per_cm3": 11.87, "volume_Å3_per_atom": 14.55, "magnetic_order": "none", "formation_energy_with_spin_orbit_eV_per_atom": -0.3, "band_gap_with_spin_orbit_eV": 0.0, "states_at_fermi_level_with_spin_orbit_per_eV_per_atom": 0.55, "dimensions_of_bonding": 3, "is_polar": false, "nearest_neighbours_Å": {"Mo–Rh": 2.67, "Rh–Rh": 2.67, "Rh–Sn": 2.74}, "neighbours": {"Mo": "12 Rh (8 at 2.67 and 4 at 2.74 Å) [cuboctahedron]", "Rh1": "8 Rh at 2.67 Å and 4 Mo at 2.74 Å [cuboctahedron]", "Rh2": "4 Sn at 2.74 Å and 8 Rh at 2.82 Å [cuboctahedron]", "Rh3": "2 Mo at 2.67 Å, 8 Rh (2 at 2.67, 4 at 2.74 and 2 at 2.82 Å) and 2 Sn at 2.82 Å [cuboctahedron]", "Sn": "12 Rh (4 at 2.74 and 8 at 2.82 Å) [cuboctahedron]"}, "shortest_distances_of_other_pairs_Å": {"Mo–Mo": 3.87, "Sn–Sn": 3.87, "Mo–Sn": 3.89}, "lowest_mixture_of_other_formulas": [{"formula": "MoRh3", "space_group": "P6_3/mmc", "share_of_atoms": 0.4, "formation_energy_eV_per_atom": -0.262, "structure_is_from": "the Materials Project"}, {"formula": "Rh2Sn", "space_group": "Pnma", "share_of_atoms": 0.375, "formation_energy_eV_per_atom": -0.373, "structure_is_from": "the Materials Project"}, {"formula": "MoRh8", "space_group": "I4/mmm", "share_of_atoms": 0.225, "formation_energy_eV_per_atom": -0.137, "structure_is_from": "OQMD"}], "energy_above_that_mixture_meV_per_atom": -28}, "structure": {"cell": {"a": 3.869, "c": 7.778}, "sites": [["Mo", "1a", 0, 0, 0], ["Rh", "1c", 0.5, 0.5, 0], ["Rh", "1d", 0.5, 0.5, 0.5], ["Rh", "4i", 0, 0.5, 0.2369], ["Sn", "1b", 0, 0, 0.5]], "relaxed_in": "r²SCAN", "before_relaxation": {"source": "a calculated one from the Alexandria database", "space_group": "P4/mmm", "cell": {"a": 3.904, "c": 7.86}, "sites": [["Mo", "1a", 0, 0, 0], ["Rh", "1c", 0.5, 0.5, 0], ["Rh", "1d", 0.5, 0.5, 0.5], ["Rh", "4i", 0, 0.5, 0.2372], ["Sn", "1b", 0, 0, 0.5]]}}, "notes_on_the_results": {"notes": ["The relaxed crystal is itself among the listed phases, one from Alexandria.", "No lower state came from starting with parallel spins."]}, "run_times": {"relaxation_and_ground_state": ["The learned potential PET-MAD, first guess at the structure, which DFT may not use (8 atoms): 15 s on 4 vCPUs (AMD EPYC).", "r²SCAN single point, 5 runs (8 atoms): from 5 s (72 k-points, spin-polarised) to 9 s (810 k-points) on 4 vCPUs, summing to 35 s.", "r²SCAN relaxation (8 atoms, 384 k-points, 4 steps): 14 s on 4 vCPUs (Intel Xeon 6975P-C).", "r²SCAN single point with band energies (8 atoms, 384 k-points, bands at 175 k-points): 10 s on 4 vCPUs (AMD EPYC 9R45).", "r²SCAN single point with density of states (8 atoms, 216 k-points, 1,728-point k-mesh for the density of states): 11 s on 4 vCPUs (AMD EPYC 9R45).", "r²SCAN+SOC single point with density of states (8 atoms, 216 k-points, 1,728-point k-mesh for the density of states): 37 s on 4 vCPUs (Intel Xeon 6975P-C).", "Together these used 8.1 vCPU-minutes."]}}